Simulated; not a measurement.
{"formula": "Mg3RhAu2In3", "space_group": "P-62m", "property": "optical response and colour of a metal", "method": {"name": "r²SCAN", "program": "dft", "known_error": "In our tests on 21 metals, its reflectance near 633 nm missed the measured one by 4 percentage points in the median, but by 19 to 28 in copper, TiN and AuAl₂, and in an earlier test by 38 in VN."}, "notes": ["The spectrum is that of independent particles, without local fields or spin–orbit coupling. The free electrons' damping isn't calculated, but taken as 0.1 eV. The transitions between bands are smeared by 0.1 eV, and their lifetimes, which would smooth peaks and dips, are left out.", "A reflectance is a flat surface's at normal incidence, and the colour is that of its mirror reflection in daylight. They and ε are means over polarisations. The film is free-standing and has that mean ε, and the sunlight is AM1.5G. The sphere is far smaller than the wavelength, and a value for a range is a mean over photon energy. The dip is the lowest clear local minimum from 390 to 750 nm, and its place is only rough.", "r²SCAN puts the filled d bands of Au too high, so any transitions from them begin too low, in a true metal by some tenths of an eV.", "The lowest plasmon is taken as the first energy at which ε₁ rises through zero with an ε₂ under 2, or under 5 if that zero is sharp. The strongest peak of energy loss can lie far higher. Over 8 eV ε₁ often grazes zero, so the plasmon can be many eV wide, and another zero could have counted. Its energy hasn't been tested against measurement."], "values": {"unscreened_plasma_energy_of_free_electrons_eV": 5.14, "least_unscreened_plasma_energy_over_polarisations_eV": 4.3, "polarisation_of_plasmon_and_onset": "across c", "lowest_plasmon_eV": 11.44, "interband_onset_eV": null, "reflectance_percent": {"450 nm": 56, "550 nm": 54, "633 nm": 70, "650 nm": 71}, "permittivity_at_633_nm": {"ε1": -12, "ε2": 15}, "dip_in_reflectance": {"wavelength_nm": 500, "reflectance_percent": 53}, "interband_ε2": {"0.5 eV": 91, "0.75 eV": 52, "1 eV": 39, "1.25 eV": 32, "1.5 eV": 28, "2 eV": 13, "3 eV": 16, "5 eV": 4.7}, "plasmonic_quality_−ε1/ε2_at_633_nm": 0.85, "colour_CIELAB": {"L*": 80, "a*": 9, "b*": 1, "C*": 9}, "sunlight_absorbed_by_an_opaque_piece_percent": 32, "daylight_through_a_10_nm_film_percent": 29, "width_of_hyperbolic_range_eV": 0.0, "absorption_of_a_small_sphere_in_water_um2_per_um3": {"400 to 700 nm": 16, "700 to 1350 nm": 3.7}, "mean_interband_ε2_from_800_to_2500_nm": 45}, "structure": {"cell": {"a": 7.69, "c": 3.395}, "sites": [["Mg", "3f", 0.3836, 0, 0], ["Rh", "1a", 0, 0, 0], ["Au", "2d", "1/3", "2/3", 0.5], ["In", "3g", 0.7264, 0, 0.5]], "relaxed_in": "r²SCAN", "starting_structure": "a calculated one from the Alexandria database"}, "ground_state": {"method": "r²SCAN", "program": "dft", "energy_above_hull_meV_per_atom": 10, "magnetic_order": "none"}, "notes_on_the_results": {"notes": ["The free electrons' plasma energy is 5.14 eV (5.5 across c and 4.3 along c). The plasmon is given for light polarised across c, where the crystal conducts best. With the transitions between bands, the lowest plasmon lies at 11.44 eV, where that polarisation's ε₁ rises through zero and ε₂, with the free electrons' part, is 1.2.", "Up to 8 eV, the mean ε₂ of the transitions between bands has a local peak of 18 at 2.8 eV. For light polarised across c, the ε₂ of the transitions between bands is already over 1 at 0.3 eV, the lowest energy that is looked at, so no onset is given. A clear window, in which it stays under 1 just above the plasmon, is looked for only where the plasmon lies under 5 eV.", "The absorption of a small sphere of it in water has no strong, clear peak between 0.5 and 5 eV, but rises to 112 μm² per μm³ by 5 eV. The sphere's plasmon needs ε₁ near −3.5 and a small ε₂.", "From 1.10 eV to 1.53 eV, ε₁ is negative for one polarisation and positive for another, and that is the widest of several such stretches. But to count as hyperbolic it has to be larger in size than ε₂ in both, and no such range is 0.05 eV wide. Within that stretch it comes nearest at 1.40 eV, where ε is −24 + 26i across c and 5.1 + 38i along c."]}, "run_times": {"this_property": ["r²SCAN single point with independent-particle optics (9 atoms, 468 k-points, 119 bands, k·p interpolation between the k-points): 91 s on 4 vCPUs (AMD EPYC)."]}}